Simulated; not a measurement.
{"formula": "PtGeAs", "space_group": "Pbca", "property": "band gap", "method": {"name": "HSE06, without phonons or spin–orbit coupling, but for the values that name the coupling", "program": "dft", "known_error": "In our tests on nine compounds of Pd, Pt or Ir without moments, none an oxide, fluoride or chloride, HSE06 missed the measured gap by 0.3 eV on average, either way."}, "notes": ["HSE06's band edges were sought on its k-mesh, at points where the ground state's bands lie at or near their edges, and where its own levels pointed to a narrower gap. So a place that symmetry doesn't fix is usually taken from those bands, and is only rough.", "The change that spin–orbit coupling makes to the gap is from HSE06 made self-consistent with it.", "Coordinates of k are in the reciprocal axes of the conventional cell."], "caution": "The crystal's structure or ground state is in some doubt; see the notes after the results.", "values": {"band_gap_eV": 0.36, "gap_type": "indirect, but nearly direct", "valence_top_at": "Γ", "conduction_bottom_at": "near k = (0, 0, 0.25)", "least_direct_gap_eV": 0.37, "least_direct_gap_at": "Γ", "band_gap_with_spin_orbit_eV": 0.36, "gap_type_with_spin_orbit": "direct, or nearly so", "least_direct_gap_with_spin_orbit_eV": 0.36}, "structure": {"cell": {"a": 6.209, "b": 6.229, "c": 11.161}, "sites": [["Pt", "8c", 0.004, 0.1143, 0.1171], ["Ge", "8c", 0.137, 0.2464, 0.4207], ["As", "8c", 0.1187, 0.0041, 0.6734]], "relaxed_in": "r²SCAN", "starting_structure": "a guess, made by putting other elements into another crystal's structure, and relaxing or resizing it with learned potentials"}, "ground_state": {"method": "r²SCAN", "program": "dft", "energy_above_hull_meV_per_atom": 0, "band_gap_eV": 0.15, "band_gap_with_spin_orbit_eV": 0.15, "magnetic_order": "none"}, "notes_on_the_results": {"notes": ["At their nearest, the two edges' k-points lie 0.14 Å⁻¹ apart.", "The coupling changes the ground state's gap by at most a third, and on average narrows its direct gaps by under a third of the least one, so the bands are taken not to be inverted by it.", "The remaining notes are on the crystal's structure and ground state.", "The ground state's band edges weren't searched for again with spin–orbit coupling, so its gap with that may be too wide."]}, "run_times": {"this_property": ["HSE06 single point with band energies, 3 runs (24 atoms, 54 k-points): from 99 s (bands at 5 k-points) to 1.9 min (bands at 10 k-points) on 32 vCPUs (Intel Xeon), summing to 5.2 min.", "HSE06 single point with band energies, 6 runs (24 atoms): from 18 s (8 k-points, bands at 4 k-points) to 2.1 min (24 k-points, bands at 8 k-points) on 16 vCPUs, summing to 5.8 min.", "HSE06+SOC single point with band energies, 3 runs (24 atoms, 24 k-points): from 4.0 min (bands at 4 k-points) to 6.0 min (bands at 1 k-point) on 32 vCPUs, summing to 14 min.", "Together these used 12 vCPU-hours."]}}